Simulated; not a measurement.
{"formula": "C7H7Ag2BrO8S", "space_group": "P-1", "property": "orbital make-up of the electronic states", "method": {"name": "r²SCAN+rVV10, with Löwdin's projections of the states", "program": "our DFT code", "known_error": "In our tests on 61 crystals, our DFT code and VASP agreed within 0.05 eV on a centre and 1 point on a share nine times in ten, but another choice of orbitals often changes a share by 10 to 60% of itself, and typically moves a centre by 0.1 eV, or by 0.3 for an early metal's d and 0.7 for a metal's p."}, "notes": ["Our DFT code projects the states on free atoms' orbitals, made orthogonal by Löwdin's method, and our own script averages over energy, so counts and shares are approximate.", "A shell's centre is the mean energy of the middle 80% of its filled states, over all its element's atoms, and its marks are the means around their 10% and 90% points. Its count includes its share of the bonds, so a formally empty shell has one too.", "Energies are from the valence-band top, and states are counted down to −12 eV. A shell may have gaps between its marks, so its centre is a mean and needn't be a level. Weight in a distant band can pull a mark far out, and the centre too.", "The shares of the highest filled and the lowest empty state are means over any states that are degenerate with them. Those within 0.3 eV can differ, since a flatter band nearby can outweigh that state.", "The rest of the states lies in shells that aren't named, such as most elements' outer s, or in no orbital, as between the atoms. Most metals' empty p shells aren't projected on, so their neighbours' counts and shares take in part of that weight.", "These states are calculated without spin–orbit coupling, which would split Br 4p.", "The remaining notes are on the crystal's structure and ground state.", "r²SCAN+rVV10 puts Cu's and Ag's filled d levels too high, so such a compound's gap is typically 0.8 to 1.5 eV too narrow, and can close."], "caution": "Some of these results are doubtful; see the notes after them.", "structure": {"cell": {"a": 6.47, "b": 9.288, "c": 10.101, "alpha": 82.81, "beta": 74.65, "gamma": 87.8}, "sites": [["Ag", "2i", 0.0335, 0.356, 0.4677], ["Ag", "2i", 0.347, -0.0248, 0.8579], ["H", "2i", 0.0599, 0.5998, 0.0991], ["H", "2i", 0.1849, 0.0574, 0.3782], ["H", "2i", 0.1871, 0.0775, 0.5268], ["H", "2i", 0.2807, 0.8034, 0.6563], ["H", "2i", 0.399, 0.2468, 0.6383], ["H", "2i", 0.4949, 0.8893, 0.611], ["H", "2i", 0.4705, 0.6775, 0.7665], ["C", "2i", 0.1883, 0.5825, 0.1499], ["C", "2i", 0.2536, 0.6962, 0.2054], ["C", "2i", 0.2887, 0.4483, 0.1608], ["C", "2i", 0.3104, 0.4839, 0.6437], ["C", "2i", 0.4207, 0.6789, 0.2711], ["C", "2i", 0.4519, 0.4273, 0.2262], ["C", "2i", 0.4812, 0.459, 0.7172], ["O", "2i", 0.0416, 0.1507, 0.8768], ["O", "2i", 0.0661, 0.9188, 0.3208], ["O", "2i", 0.2294, 0.6088, 0.6312], ["O", "2i", 0.2572, 0.3744, 0.5956], ["O", "2i", 0.235, 0.1235, 0.4317], ["O", "2i", 0.3073, 0.9601, 0.091], ["O", "2i", 0.3395, 0.8988, 0.6542], ["O", "2i", 0.5175, 0.2074, 0.6803], ["S", "2i", 0.134, 0.8689, 0.1841], ["Br", "2i", 0.2013, 0.2926, 0.0845]], "relaxed_in": "r²SCAN+rVV10", "starting_structure": "a measured one from the Crystallography Open Database"}, "values": {"filled_shells": {"Ag 4d": {"electrons_per_atom": 9.9, "centre_eV": -1.56, "lower_mark_eV": -3.3, "upper_mark_eV": -0.5}, "H 1s": {"electrons_per_atom": 0.4, "centre_eV": -7.19, "lower_mark_eV": -9.8, "upper_mark_eV": -4.3}, "C 2p": {"electrons_per_atom": 2.6, "centre_eV": -5.49, "lower_mark_eV": -10.1, "upper_mark_eV": -1.3}, "O 2p": {"electrons_per_atom": 4.8, "centre_eV": -4.37, "lower_mark_eV": -8.2, "upper_mark_eV": -1.5}, "S 3p": {"electrons_per_atom": 1.5, "centre_eV": -7.37, "lower_mark_eV": -10.8, "upper_mark_eV": -4.8}, "Br 4p": {"electrons_per_atom": 5.0, "centre_eV": -2.44, "lower_mark_eV": -5.5, "upper_mark_eV": -0.9}}, "shares_within_0.3_eV_of_the_valence_band_top_percent": {"Ag 4d": 45, "O 2p": 26, "C 2p": 18, "Br 4p": 7, "the rest": 3}, "shares_within_0.3_eV_of_the_conduction_band_bottom_percent": {"C 2p": 75, "O 2p": 16, "Ag 4d": 1, "the rest": 7}, "shares_of_the_highest_filled_state_percent": {"C 2p": 40, "Ag 4d": 22, "O 2p": 21, "Br 4p": 14, "the rest": 2}, "shares_of_the_lowest_empty_state_percent": {"C 2p": 73, "O 2p": 19, "the rest": 7}}, "ground_state": {"method": "r²SCAN+rVV10", "program": "our DFT code", "energy_above_hull_meV_per_atom": 210, "magnetic_order": "none"}, "notes_on_the_results": {"notes": ["What a shell has below the lowest energy that is counted, as in the 2s bands of N, O and F, is left out, so its count can be short. That limit may run through a band here, so the marks and centres of C 2p and S 3p may depend on it.", "The remaining notes are on the crystal's structure and ground state.", "Its volume ends 5% smaller than in the measured structure from which it began. The calculation leaves out thermal and zero-point expansion."]}, "run_times": {"this_property": ["Our DFT code, r²SCAN+rVV10 single point with density of states (52 atoms, 36 k-points, 324-point k-mesh for the density of states): 2.0 min on 16 vCPUs (AMD EPYC)."]}}